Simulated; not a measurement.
{"formula": "HfO2", "space_group": "P2_1/c", "property": "point defect", "of": {"defect": "interstitial Cr"}, "method": {"name": "r²SCAN supercell at one k-point, searched from several starting structures in PBEsol, corrected for its size, and set against HSE06's band edges", "program": "VASP 6.6.1, with our DFT code for the band edges and the permittivity, and pydefect 0.10.1 for the correction", "known_error": "Twenty-nine levels of Ti to Cu, nearly all in tetrahedral semiconductors, were 0.2 eV from measured ones on average, but both in gaps of over 3.5 eV were 0.8 too high; formation energies were 0.5 eV off for Schottky and Frenkel pairs, nearly all in halides, and a like calculation of neutral oxygen vacancies was 0.8 eV off."}, "notes": ["Charges from +6 to −2 were calculated, in a supercell of 72 atoms whose images lie 9.5 Å apart. There, at one mean-value k-point, away from Γ, VASP relaxed 67 defect structures with PBEsol, and then, with r²SCAN, the best at each charge that the defect held. A relaxation stops, often at its first step in the second functional, once it is predicted to gain under 4 meV more in the first or 8 meV in the second, and that gain is counted. One that runs out of steps may have up to 50 meV left. The size correction (after Kumagai and Oba) uses a static permittivity of 15 to 20 by axis.", "The remaining notes are on the crystal's structure and ground state.", "The gap in r²SCAN is typically 20 to 30% too narrow, by our tests."], "caution": "Some of these results are doubtful; see the notes after them.", "values": {"host_band_gap_eV": 5.69, "stable_charges": [5, 4, 3, 2, 1, 0, -1, -2], "transition_levels": [{"charges": "+5/+4", "above_valence_band_eV": 0.15, "below_conduction_band_eV": 5.54}, {"charges": "+4/+3", "above_valence_band_eV": 0.84, "below_conduction_band_eV": 4.85}, {"charges": "+3/+2", "above_valence_band_eV": 2.15, "below_conduction_band_eV": 3.53}, {"charges": "+2/+1", "above_valence_band_eV": 3.6, "below_conduction_band_eV": 2.08}, {"charges": "+1/0", "above_valence_band_eV": 4.88, "below_conduction_band_eV": 0.81}, {"charges": "0/-1", "above_valence_band_eV": 5.16, "below_conduction_band_eV": 0.53}, {"charges": "-1/-2", "above_valence_band_eV": 5.42, "below_conduction_band_eV": 0.27}], "formation_energy_with_fermi_level_at_valence_band_top_eV": {"+6": -6.8, "+5": -7.23, "+4": -7.08, "+3": -6.24, "+2": -4.09, "+1": -0.48, "0": 4.4, "-1": 9.55, "-2": 14.97}, "formation_energy_with_fermi_level_in_mid_gap_eV": 1.6, "growth_for_these_energies": {"favours_the_defect": "most", "chemical_potentials_from_elements_at_0_K_eV": {"Cr": 0.0}, "in_equilibrium_with": ["elemental Cr"]}, "unpaired_electrons": {"+5": 1, "+4": 2, "+3": 3, "+2": 4, "+1": 3, "0": 2, "-1": null, "-2": 2}, "capture_of_a_carrier": {"charge_before": 3, "captures": "electron", "zero_phonon_line_eV": 3.53, "relaxation_energy_eV": 1.41, "mean_phonon_energy_meV": 54, "huang_rhys_factor": 26.0, "classical_barrier_to_nonradiative_capture_eV": 0.8, "emission_peak_if_radiative_eV": 2.12, "emission_width_at_300_K_eV": 0.74}}, "structure": {"cell": {"a": 5.115, "b": 5.181, "c": 5.296, "beta": 99.48}, "sites": [["Hf", "4e", 0.2238, 0.0419, 0.2918], ["O", "4e", 0.0519, 0.7424, 0.5216], ["O", "4e", 0.4302, 0.1667, 0.6556]], "relaxed_in": "r²SCAN", "starting_structure": "a measured one from the Crystallography Open Database"}, "ground_state": {"method": "r²SCAN", "program": "our DFT code", "energy_above_hull_meV_per_atom": 0, "magnetic_order": "none"}, "notes_on_the_results": {"notes": ["Aligned by the mean electrostatic potential, HSE06's valence-band top lies 0.69 eV below r²SCAN's, and its conduction-band bottom 0.45 eV above r²SCAN's, whose gap is 4.55 eV with the supercell's settings. These values leave out spin–orbit coupling, which hardly changes the ground state's gap. Unless it is said below, a deep level stays put while those edges move, so its depth changes by that edge's shift.", "With r²SCAN, VASP also ran the states that are stable or nearly so in a larger supercell, of 144 atoms whose images lie 12.4 Å apart, but not every run there finished and came to rest. So they all keep the first cell's energies.", "At a charge of +4, with two unpaired electrons and 89% of the atoms' spin on one Cr, it has 5 O at 1.81 to 1.95 Å. At a charge of +3, with three unpaired electrons and 92% of the atoms' spin on one Cr, it has 5 O at 1.91 to 2.02 Å. At a charge of +5, with one unpaired electron and 76% of the atoms' spin on one Cr, it has 5 O at 1.74 to 1.91 Å. At a charge of +2, with four unpaired electrons and 90% of the atoms' spin on one Cr, it has 4 O at 1.93 to 1.97 Å. At a charge of +1, with three unpaired electrons and 89% of the atoms' spin on one Cr, it has 4 O at 1.98 Å.", "At a charge of +3 the defect can capture an electron from the conduction-band bottom, which frees 3.53 eV. The atoms then move, by 2.9 amu^½ Å in mass-weighted distance, and give 1.41 eV to phonons, so the emission peaks at 2.12 eV. Of that relaxation, 0.30 eV is the correction for the cell's size, mostly for the ions' polarisation beyond it. The motion and its forces are only those within the cell. By the forces that set off that motion, the phonons' mean energy is 54 meV, and so the Huang–Rhys factor is 26. That makes the band 0.65 eV wide at half its height in the cold, and 0.74 eV at 300 K. The two states' parabolas cross 0.80 eV up, which is the classical barrier to capture without light. Any error in HSE06's gap passes into these energies. Stiff modes rule the phonons' mean energy, so the Huang–Rhys factor is a lower bound. This isn't the light of a transition within Cr's own d or f shells, which wasn't calculated. In our tests in GaN, this method's emission peaks were 0.15 to 0.9 eV too low.", "Where Cr has a partly filled d or f shell, its levels are less sure, since r²SCAN misplaces such a shell. The spin isn't settled, since with three unpaired electrons the charge of −1 lies only about 0.08 eV higher than with one. That near the valence-band top, and at so high a charge, (+5/+4) may not lie in the gap at all, given the error of the correction for the cell's size. That near the conduction-band bottom, and at so high a charge, (−1/−2) may not lie in the gap at all, given the error of the correction for the cell's size. At a charge of +5 the correction for the cell's size is 3.9 eV. It takes the charge as a point, and hasn't been tested here at so high a charge, so what rests on that state is less sure than usual.", "With the Fermi level less than 2.08 eV above the valence-band top its energy is below zero, so it would form until it had pushed the Fermi level back.", "At a charge of +6, where it isn't stable, the last carriers may be the band's own, which only so small a cell holds near the defect. The size correction reaches 5.3 eV, so the energy at a charge of +6, +5, +4 and +3 is less sure. The level (+5/+4) lies inside r²SCAN's own valence band, and would leave the gap if it moved with that edge to HSE06's. The level (−1/−2) lies inside r²SCAN's own conduction band, and would leave the gap if it moved with that edge to HSE06's. By this method, the last hole at a charge of +5 is bound hardly more deeply, if at all, than one that traps itself in the perfect crystal, which gains 0.40 eV with its self-interaction avoided. So it may belong or pass to the host, and that charge may not be stable. Its structure at a charge of 0, −1 and −2 isn't described here, and may differ by bonds that are broken or made. Only its likeliest places were calculated, so a lower one may have been missed. Only the nearest neighbours are listed, so longer bonds may be left out. HSE06 often makes so wide a gap too narrow, by a few tenths of an eV or, in the widest, by over 2 eV, so levels may lie further from one edge or both than is given, and one just inside the true gap may be missed. The edges' error also passes into the formation energies of charged states, and of those with a shallow or localised carrier.", "The functionals r²SCAN and HSE06 agree that this defect can turn positive (a donor level) or negative (an acceptor level), but not on its charges: in r²SCAN it is stable at a charge of +5, +4, +3, +2, +1, 0, −1 and −2; in HSE06 at +4, +3, +2, +1, 0 and −1. A level counts here however deep it is, and needn't dope the crystal. The defect has no settled list of charges in DD-RSH-CAM. Of the levels that can be compared, (+4/+3) differs most: r²SCAN and HSE06 put it 15% and 9% of the way up their gaps, and differ by 6% of the gap. Levels that aren't settled in DD-RSH-CAM are left out of this comparison, and the functionals may differ more on those. These results aren't independent: each hybrid starts from r²SCAN's structures and spins and tries no other charge, and r²SCAN takes HSE06's band edges.", "Across a series of dopants between the atoms in this crystal, r²SCAN, HSE06 and DD-RSH-CAM agree on the trend of the levels that all three give as values. Among 7 dopants, 33 pairs of those levels have the same charges and lie at least 5% of the gap apart in some functional, and all three put 33 of these pairs in the same order. That leaves out any level that one of them doesn't settle, on which they may agree less. On whether a dopant can turn positive, negative, both or neither anywhere in the gap, they agree for 6 of the 6 whose stable charges all three give."]}, "run_times": {"this_property": ["Our DFT code, r²SCAN single point (12 atoms, 72 k-points): 15 s on 4 vCPUs (Intel Xeon).", "Our DFT code, HSE06 single point with band energies (12 atoms, 40 k-points, bands at 5 k-points): 63 s on 16 vCPUs (Intel Xeon).", "Our DFT code, r²SCAN single point with band energies (12 atoms, 126 k-points, bands at 4 k-points): 15 s on 4 vCPUs (Intel Xeon).", "Our DFT code, r²SCAN DFPT Γ-point phonons, permittivity and Born charges with their ground state (12 atoms, 72 k-points, further k-points of its own for the field's response): 29 s on 16 vCPUs (Intel Xeon).", "pydefect, finite-size charge corrections, 76 runs: 2 to 3 s each on 4 vCPUs, summing to 2.8 min.", "Its runs, timed or not, include those on the perfect crystal, and any on an element, but not those behind its hull of competing phases."]}}